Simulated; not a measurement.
{"formula": "Ba8P5At", "space_group": "I-4", "property": "refractive index and optical absorption", "method": {"name": "r²SCAN+rVV10 by independent particles, moved to HSE06's gap, without excitons, local fields, phonons or spin–orbit coupling", "program": "dft", "known_error": "In our tests on 54 crystals with direct gaps over 1.2 eV, it missed the refractive index measured below the gap by 3% on average, while Abbe numbers were about a quarter too high, and absorption near the edge was often only half the measured."}, "notes": ["If p, d or f levels of At form a band edge, spin–orbit coupling mixes them, which can shrink the spread between polarisations.", "The onsets share the error of HSE06's gap. In our tests on 150 semiconductors to which it gave 1 to 4 eV, HSE06 missed the measured gap by 0.3 eV on average, and was up to about 1 eV too narrow in ionic ones.", "The remaining notes are on the crystal's structure and ground state.", "Nearly all the compounds of At from which the hull is built are copies of like elements' compounds, so a missing competing phase is likelier than usual.", "Spin–orbit coupling, left out unless a result names it, is strong in At. In our r²SCAN tests it raised four astatides' formation energies by 0.2 eV per At atom, lowered KAtF₄'s by as much, and narrowed the astatides' gaps by up to 0.9 eV.", "The gap in r²SCAN+rVV10 is typically 20 to 30% too narrow, by our tests."], "caution": "Some of these results are doubtful; see the notes after them.", "structure": {"cell": {"a": 9.927, "c": 9.82}, "sites": [["Ba", "8g", 0.0635, 0.3056, 0.9314], ["Ba", "8g", 0.0836, 0.1598, 0.3129], ["P", "2a", 0, 0, 0], ["P", "8g", 0.1346, 0.2437, 0.6238], ["At", "2c", 0, 0.5, 0.25]], "relaxed_in": "r²SCAN+rVV10", "starting_structure": "a guess, made by putting other elements into another crystal's structure, with its cell estimated from like compounds, by learned potentials and a fit to DFT's volumes"}, "values": {"refractive_index_at_long_wavelengths": 2.8, "electronic_permittivity": 7.86, "refractive_index_at_589_nm": 3.57, "refractive_index_at_589_nm_by_polarisation": {"across c": 3.58, "along c": 3.54}, "birefringence_at_long_wavelengths": 0.056, "birefringence_at_589_nm": 0.043, "abbe_number": null, "onset_of_direct_absorption_at_1_per_μm_eV": 1.83, "onset_above_band_gap_eV": 0.07, "onset_of_direct_absorption_at_10_per_μm_eV": 2.28, "direct_absorption_at_589_nm_per_μm": 4.9, "efficiency_of_an_ideal_solar_cell_0.5_μm_thick_by_direct_absorption_percent": 25.4}, "ground_state": {"method": "r²SCAN+rVV10", "program": "dft", "energy_above_hull_meV_per_atom": 0, "magnetic_order": "none"}, "notes_on_the_results": {"notes": ["Every transition is moved up by 0.37 eV, which makes the least direct gap 1.76 eV, as in HSE06. That is also its band gap.", "The transition across r²SCAN+rVV10's least direct gap, at Γ, is allowed: its Kane energy 2|p|²/m is 1.03 eV, as a mean over polarisations (0.00 across c and 3.1 along c).", "Some polarisation reaches 1 per μm at 1.77 eV, and at 1.93 eV all of them do, a spread of 0.17 eV. By axis, it is first reached at 1.93 eV across c and 1.77 eV along c.", "Up to 9 eV, the mean ε₂, smoothed by 0.1 eV, has peaks of 11 at 2.7 eV, 9.9 at 4.8 eV and 4.2 at 7.5 eV.", "Light of 589 nm lies above the direct gap, so the index there is the real part of a complex one, which we haven't tested and which can change fast with the wavelength. The mean index rises by 0.6114 from 656 to 486 nm, for an Abbe number of 4.2, which doesn't count, since the crystal absorbs at or near those wavelengths.", "Sunlight (AM1.5G) offers 20.9 mA/cm² above the band gap of 1.76 eV, of which a film 500 nm thick on a mirror, with no reflection at its front, absorbs 19.0. With only the radiative loss of a perfect absorber with that gap, a film's efficiency would be 25.4%.", "Spin–orbit coupling, which is left out, narrows the least direct gap by 0.05 eV, and may move the onsets by as much."]}, "run_times": {"this_property": ["HSE06 single point (14 atoms, 32 k-points): 67 s on 16 vCPUs (Intel Xeon).", "r²SCAN+rVV10 single point with independent-particle optics, 2 runs (14 atoms, 32 k-points): 99 s (1 k-point for the optics, 64 empty bands) and 34 min (123 empty bands, k·p interpolation between the k-points) on 4 vCPUs (Intel Xeon).", "Together these used 2.7 vCPU-hours."]}}